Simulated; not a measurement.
{"formula": "Hf3PtAu2Zn3", "space_group": "P-62m", "property": "relaxed structure and formation energy", "method": {"name": "r²SCAN", "program": "our DFT code", "known_error": "On alloys and other crystals with few anions or none in our tests, it missed measured formation enthalpies by 0.05 eV per atom and volumes by 1.5% on average. Its competing phases and elements may have used any of our builds. Put on one zero, their energies agreed within 0.13 meV per atom in nine of ten, but about one magnetic run in fifty ended in another state."}, "notes": ["DFT took every step of the relaxation. No distortion of lower symmetry was looked for, except any that an order of spins or orbitals brings, so the crystal may be unstable against one.", "The values with spin–orbit coupling rest on a further run, with no atom moved. All the others leave it out. In our tests on six compounds, our DFT code and VASP differed by 0.01 eV per atom on average in the coupling's effect on the formation energy.", "The hull is built from a list of measured and predicted phases of these elements, in the same method. Most of those were relaxed by a learned potential and then loosely by DFT, which in a few left the potential's cell as it was.", "In our tests the cohesive energies of 22 transition metals missed by 0.4 eV per atom on average, and a compound carries its elements' errors in proportion.", "The states at the Fermi level are averaged over about 0.1 eV.", "The formation energy is relative to hcp Hf, fcc Pt, fcc Au and hcp Zn.", "Our list of phases has no other structure of this formula, so none was compared."], "caution": "Some of these results are doubtful; see the notes after them.", "values": {"formation_energy_eV_per_atom": -0.579, "energy_above_hull_meV_per_atom": 40, "cohesive_energy_eV_per_atom": 4.58, "band_gap_eV": 0.0, "states_at_fermi_level_per_eV_per_atom": 0.57, "unenhanced_sommerfeld_coefficient_mJ_per_K2_per_mol_of_atoms": 1.33, "density_g_per_cm3": 13.84, "volume_Å3_per_atom": 17.6, "magnetic_order": "none", "formation_energy_with_spin_orbit_eV_per_atom": -0.605, "band_gap_with_spin_orbit_eV": 0.0, "states_at_fermi_level_with_spin_orbit_per_eV_per_atom": 0.58, "dimensions_of_bonding": 3, "is_polar": false, "nearest_neighbours_Å": {"Pt–Zn": 2.6, "Au–Zn": 2.66, "Hf–Pt": 2.78}, "neighbours": {"Hf": "1 Pt at 2.78 Å, 4 Au at 2.84 Å, 6 Zn at 3.05 Å and 2 Hf at 3.63 Å", "Pt": "6 Zn at 2.60 Å and 3 Hf at 2.78 Å", "Au": "3 Zn at 2.66 Å and 6 Hf at 2.84 Å", "Zn": "2 Pt at 2.60 Å, 2 Au at 2.66 Å and 6 Hf at 3.05 Å"}, "shortest_distances_of_other_pairs_Å": {"Zn–Zn": 3.22, "Pt–Pt": 3.63, "Au–Au": 3.63}, "lowest_mixture_of_other_formulas": [{"formula": "HfAuZn", "space_group": "P-62m", "share_of_atoms": 0.5, "formation_energy_eV_per_atom": -0.469, "structure_is_from": "OQMD"}, {"formula": "Hf3Pt2AuZn3", "space_group": "P-62m", "share_of_atoms": 0.5, "formation_energy_eV_per_atom": -0.77, "structure_is_from": "OQMD"}], "energy_above_that_mixture_meV_per_atom": 40}, "structure": {"cell": {"a": 7.099, "c": 3.63}, "sites": [["Hf", "3f", 0.3918, 0, 0], ["Pt", "1a", 0, 0, 0], ["Au", "2d", "1/3", "2/3", 0.5], ["Zn", "3g", 0.7379, 0, 0.5]], "relaxed_in": "r²SCAN", "before_relaxation": {"source": "a calculated one from the Open Quantum Materials Database", "space_group": "P-62m", "cell": {"a": 7.297, "c": 3.494}, "sites": [["Hf", "3f", 0.3809, 0, 0], ["Pt", "1a", 0, 0, 0], ["Au", "2d", "1/3", "2/3", 0.5], ["Zn", "3g", 0.7289, 0, 0.5]]}}, "notes_on_the_results": {"notes": ["Started from a learned potential's guess instead, DFT relaxes the crystal into another form, which isn't clearly lower.", "No lower state came from starting with parallel or opposed spins."]}, "run_times": {"relaxation_and_ground_state": ["The learned potential PET-MAD, first guess at the structure, which DFT may not use (9 atoms): 12 s on 4 vCPUs (AMD EPYC).", "Our DFT code, r²SCAN single point, 20 runs: from 7 s (9 atoms, 250 k-points, light settings) to 44 s (18 atoms, 135 k-points, spin-polarised, light settings) on 4 vCPUs (AMD EPYC), summing to 6.3 min.", "Our DFT code, r²SCAN single point, 6 runs (18 atoms, spin-polarised, light settings): from 34 s (162 k-points) to 55 s (180 k-points) on 16 vCPUs, summing to 4.2 min.", "Our DFT code, r²SCAN relaxation, 3 runs (9 atoms): from 22 s (128 k-points, 6 steps) to 31 s (270 k-points, 5 steps) on 4 vCPUs (AMD EPYC), summing to 84 s.", "Our DFT code, r²SCAN relaxation, 2 runs (9 atoms): 14 s (768 k-points, 4 steps) and 23 s (686 k-points, 5 steps) on 16 vCPUs.", "Our DFT code, r²SCAN single point with band energies (9 atoms, 396 k-points, bands at 148 k-points): 15 s on 16 vCPUs (AMD EPYC).", "Our DFT code, r²SCAN single point with density of states (9 atoms, 128 k-points, 1,024-point k-mesh for the density of states): 21 s on 4 vCPUs (AMD EPYC).", "Our DFT code, r²SCAN+SOC single point with density of states (9 atoms, 128 k-points, 1,024-point k-mesh for the density of states): 26 s on 16 vCPUs (AMD EPYC).", "Together these used 2.0 vCPU-hours."]}}